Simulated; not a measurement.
{"formula": "Be3Al2Si6O18", "space_group": "P6/mcc", "property": "relaxed structure and ground state", "method": {"name": "r²SCAN+rVV10", "program": "dft", "in_general": "The crystal is relaxed with density functional theory in a plane-wave PAW code, using r²SCAN+rVV10, with spin. That is r²SCAN, a meta-GGA functional, with the nonlocal rVV10 term for dispersion forces. DFT starts from a learned potential's guess (PET-MAD or PET-OMat) where that lies near the starting structure, and from the starting structure too where the guess goes far. A few collinear magnetic orders are tried wherever a moment survives, and the relaxation keeps the starting symmetry unless such an order lowers it. All this is at 0 K, for perfectly ordered crystals, without zero-point energy, spin–orbit coupling or a Hubbard U."}, "structure": {"cell": {"a": 9.204, "c": 9.201}, "sites": [["Be", "6f", 0.5, 0, 0.25], ["Al", "4c", "1/3", "2/3", 0.25], ["Si", "12l", 0.1159, 0.3883, 0], ["O", "12l", 0.0738, 0.7631, 0], ["O", "24m", 0.1454, 0.4992, 0.1455]], "relaxed_in": "r²SCAN+rVV10", "starting_structure": "a measured one from the Crystallography Open Database", "before_relaxation": {"space_group": "P6/mcc", "cell": {"a": 9.208, "c": 9.188}, "sites": [["Be", "6f", 0.5, 0, 0.25], ["Al", "4c", "1/3", "2/3", 0.25], ["Si", "12l", 0.1159, 0.3876, 0], ["O", "12l", 0.0734, 0.7631, 0], ["O", "24m", 0.1456, 0.4985, 0.1453]]}}, "values": {"volume_Å3_per_atom": 11.64, "density_g_per_cm3": 2.64, "formation_energy_eV_per_atom": -3.108, "cohesive_energy_eV_per_atom": 6.53, "band_gap_eV": 5.98, "least_direct_gap_eV": 6.06, "magnetic_order": "none"}, "measured": ["Measured at an unlisted temperature: a = 9.208 Å and c = 9.188 Å (Hazen et al., American Mineralogist 71, 977, 1986; COD 9001018). The relaxed volume is 0.1% larger. In the measured cell, the relaxed fractional coordinates put every atom within 0.01 Å of its measured place."], "notes_on_the_results": {"notes": ["Relaxed Be₃Al₂Si₆O₁₈: space group P6/mcc, 58 atoms in the primitive cell, 11.64 Å³ per atom, 2.64 g/cm³", "Neighbours: Be has 4 O at 1.65 Å [BeO₄, with angles of 91, 109 and 132°]. Al has 6 O at 1.90 Å [AlO₆ octahedron, angles 76 to 97°]. Si has 4 O (2 at 1.60 and 2 at 1.62 Å) [SiO₄ tetrahedron]. O1 has 2 Si at 1.60 Å (168° apart). O2 has 1 Si at 1.62 Å, 1 Be at 1.65 Å and 1 Al at 1.90 Å. The shortest Be–Al distance is 2.66 Å, Be–Si 2.93 Å, Si–Si 3.18 Å and Al–Si 3.28 Å.", "Formation energy: −3.108 eV per atom, from hcp Be (space group P6_3/mmc), fcc Al (space group Fm-3m), Si (space group Fd-3m) and O₂ molecules.", "Magnetism: no moments survive from a start with parallel spins.", "Band gap (r²SCAN+rVV10): 5.98 eV, indirect, from K to Γ. The least direct gap is 6.06 eV, at Γ."]}, "run_times": {"this_calculation": ["The learned potential PET-MAD, first guess at the structure, which DFT may not use (58 atoms): 14 s on 4 vCPUs (Intel Xeon).", "r²SCAN+rVV10 single point, 2 runs (58 atoms): 11 s (4×4×4 k-mesh) and 27 s (3×3×3 k-mesh, spin-polarised) on 16 vCPUs (AMD EPYC).", "r²SCAN+rVV10 relaxation (58 atoms, 3×3×3 k-mesh, 4 steps): 31 s on 16 vCPUs (AMD EPYC).", "r²SCAN+rVV10 single point with band energies, 3 runs (58 atoms, 3×3×3 k-mesh): from 13 s (bands at 12 k-points) to 18 s (bands at 40 k-points) on 16 vCPUs, summing to 48 s.", "Together these used 32 vCPU-minutes."]}}